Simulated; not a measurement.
{"formula": "LaCo2Al10", "space_group": "Cmcm", "property": "electric field gradients and quadrupole couplings", "method": {"name": "r²SCAN", "program": "dft", "known_error": "In our tests on 74 crystals, 83 quadrupole couplings of various elements lay typically 10% from the measured ones, and within 25% four times in five, though small ones can be far off."}, "notes": ["The gradients are for atoms at rest. Vzz is the tensor's principal value of largest size. A coupling is the size of eQVzz/h, for the isotope's tabulated quadrupole moment Q (Stone, IAEA, INDC(NDS)-0833, 2021). A site's number counts its element's sites in the structure's order.", "The remaining notes are on the crystal's structure and ground state.", "r²SCAN puts the magnetic metals Cr, Fe and Co too low in energy beside many of their compounds, so one that has been made can seem unstable, most of all where that element is among its competing phases."], "caution": "Some of these results are doubtful; see the notes after them.", "values": {"sites": {"La": {"Vzz_1e21_V_per_m2": -0.61, "asymmetry": 0.46, "isotope": "139La", "quadrupole_coupling_size_MHz": 3.03, "highest_NQR_line_MHz": 0.634}, "Co": {"Vzz_1e21_V_per_m2": 0.88, "asymmetry": 0.93, "isotope": "59Co", "quadrupole_coupling_size_MHz": 8.97, "highest_NQR_line_MHz": 1.74}, "Al1": {"Vzz_1e21_V_per_m2": -2.28, "asymmetry": 0.19, "Vzz_axis": "along b (towards a neighbouring Co)", "isotope": "27Al", "quadrupole_coupling_size_MHz": 8.1, "highest_NQR_line_MHz": 2.41}, "Al2": {"Vzz_1e21_V_per_m2": 1.95, "asymmetry": 0.35, "Vzz_axis": "at 85° to its shortest bond (to Co)", "isotope": "27Al", "quadrupole_coupling_size_MHz": 6.93, "highest_NQR_line_MHz": 2.03}, "Al3": {"Vzz_1e21_V_per_m2": 2.35, "asymmetry": 0.04, "Vzz_axis": "at 45° to its shortest bond (to Al)", "isotope": "27Al", "quadrupole_coupling_size_MHz": 8.32, "highest_NQR_line_MHz": 2.49}, "Al4": {"Vzz_1e21_V_per_m2": -1.06, "asymmetry": 0.26, "Vzz_axis": "along a (towards a neighbouring Al)", "isotope": "27Al", "quadrupole_coupling_size_MHz": 3.75, "highest_NQR_line_MHz": 1.11}, "Al5": {"Vzz_1e21_V_per_m2": 1.91, "asymmetry": 0.52, "Vzz_axis": "along a", "isotope": "27Al", "quadrupole_coupling_size_MHz": 6.78, "highest_NQR_line_MHz": 1.94}}}, "structure": {"cell": {"a": 8.913, "b": 10.204, "c": 8.986}, "sites": [["La", "4c", 0, 0.122, 0.25], ["Co", "8d", 0.25, 0.25, 0], ["Al", "8e", 0.2281, 0, 0], ["Al", "8f", 0, 0.1627, 0.5997], ["Al", "8f", 0, 0.3779, 0.0525], ["Al", "8g", 0.1476, 0.6266, 0.25], ["Al", "8g", 0.2315, 0.3626, 0.25]], "relaxed_in": "r²SCAN", "starting_structure": "a guess, made by putting other elements into a known structure and scaling its cell"}, "ground_state": {"method": "r²SCAN", "program": "dft", "energy_above_hull_meV_per_atom": 24, "magnetic_order": "none"}, "notes_on_the_results": {"notes": ["By Löwdin's projections, Al1's p orbital along the axis of Vzz holds 0.82 electrons, and the two across it 0.68 each on average; Al2's p orbital along the axis of Vzz holds 0.68 electrons, and the two across it 0.78 each on average; Al3's p orbital along the axis of Vzz holds 0.64 electrons, and the two across it 0.76 each on average. These counts move charge from anions to cations, so they compare only between sites with like neighbours, and to about 0.03 electron. In our tests an imbalance of under 0.2 electron followed the gradient poorly.", "At La and Co, a coarser mesh of k-points may change the gradient by up to a quarter, or by 0.04 × 10²¹ V/m² where it is small.", "Where the asymmetry is near 1, Vzz's sign and axis say little."]}, "run_times": {"this_property": ["r²SCAN single point with electric field gradients, 2 runs (26 atoms): 10 s (128 k-points) and 15 s (256 k-points) on 16 vCPUs.", "r²SCAN single point (26 atoms, 240 k-points): 21 s on 16 vCPUs (AMD EPYC).", "Together these used 12 vCPU-minutes."]}}